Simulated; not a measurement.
{"formula": "CsBiBrF3", "space_group": "C2/m", "property": "refractive index and optical absorption", "method": {"name": "r²SCAN by independent particles, moved to HSE06's gap, without excitons, local fields, phonons or spin–orbit coupling", "program": "dft", "known_error": "In our tests on 54 crystals with direct gaps over 1.2 eV, it missed the refractive index measured below the gap by 3% on average, while Abbe numbers were about a quarter too high, and absorption near the edge was often only half the measured."}, "notes": ["The onsets share the error of HSE06's gap. In our tests on 56 compounds of Tl, Pb or Bi, HSE06 without spin–orbit coupling missed the measured gap by 0.5 eV on average, and was usually too wide.", "Coordinates of k are in the reciprocal axes of the conventional cell.", "The remaining notes are on the crystal's structure and ground state.", "Without spin–orbit coupling, the gap in r²SCAN of a compound of Pb, Bi or Po can be far wider than the real one, as it is in PbTe and Bi₂Te₃.", "With spin–orbit coupling a gap in r²SCAN is usually too narrow, so it needn't be nearer the real one than the gap without."], "caution": "Some of these results are doubtful; see the notes after them.", "values": {"refractive_index_at_long_wavelengths": 1.76, "electronic_permittivity": 3.11, "refractive_index_at_589_nm": 1.8, "refractive_index_at_589_nm_by_polarisation": {"at 3° from b": 1.77, "at 19° from a": 1.77, "at 28° from c": 1.86}, "birefringence_at_long_wavelengths": 0.081, "birefringence_at_589_nm": 0.094, "abbe_number": 28, "onset_of_direct_absorption_at_1_per_μm_eV": 5.16, "onset_above_band_gap_eV": 0.29, "onset_of_direct_absorption_at_10_per_μm_eV": 5.31, "direct_absorption_at_589_nm_per_μm": 0, "efficiency_of_an_ideal_solar_cell_0.5_μm_thick_by_direct_absorption_percent": 0.0}, "structure": {"cell": {"a": 19.246, "b": 4.337, "c": 7.137, "beta": 99.66}, "sites": [["Cs", "4i", 0.0529, 0, 0.2589], ["Bi", "4i", 0.347, 0, 0.1874], ["Br", "4i", 0.2839, 0, 0.7681], ["F", "4i", 0.1183, 0, 0.8099], ["F", "4i", 0.4179, 0, 0.4486], ["F", "4i", 0.4374, 0, 0.0619]], "relaxed_in": "r²SCAN", "starting_structure": "a calculated one from the Alexandria database"}, "ground_state": {"method": "r²SCAN", "program": "dft", "energy_above_hull_meV_per_atom": 30, "magnetic_order": "none"}, "notes_on_the_results": {"notes": ["Every transition is moved up by 0.64 eV, which makes the least direct gap 5.16 eV, as in HSE06. The band gap in HSE06 is 4.87 eV, and without phonons nothing is absorbed between the two.", "The transition across r²SCAN's least direct gap, at the zone-boundary point k = (1, 0, −0.5), is allowed: its Kane energy 2|p|²/m is 1.50 eV, as a mean over polarisations. That is summed over the 3 transitions within about 0.03 eV of the lowest.", "The polarisations' onsets lie close together: their spread, from where one reaches 1 per μm to where all do, is 0.07 eV.", "Up to 12 eV, the mean ε₂, smoothed by 0.1 eV, has peaks of 5.5 at 6.4 eV, 3.5 at 7.5 eV, 2.3 at 8.4 eV and 2.4 at 9.5 eV.", "Spin–orbit coupling, which is left out, narrows the least direct gap by 0.78 eV, and may move the onsets by as much.", "The remaining notes are on the crystal's structure and ground state.", "The crystal's relaxation began in space group P-1 with 12 atoms in the primitive cell, and ended within 0.03 Å of the higher symmetry of space group C2/m."]}, "run_times": {"this_property": ["HSE06 single point with band energies (12 atoms, 20 k-points, bands at 9 k-points): 9 s on 16 vCPUs (AMD EPYC).", "r²SCAN single point with independent-particle optics (12 atoms, 72 k-points, 36-point k-mesh for the optics, 107 bands, k·p interpolation between the k-points): 95 s on 4 vCPUs (Intel Xeon).", "r²SCAN single point with independent-particle optics (12 atoms, 72 k-points, 1 k-point for the optics, 31 empty bands): 43 s on 4 vCPUs (Intel Xeon).", "Together these used 12 vCPU-minutes."]}}